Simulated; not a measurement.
{"formula": "LiNb6Cl19", "space_group": "Pmma", "property": "band gap", "method": {"name": "HSE06, without phonons or spin–orbit coupling, but for the values that name the coupling", "program": "dft", "known_error": "We have no test on such crystals, and in our tests on other compounds of early transition metals HSE06 was usually wider than the measured gap, mostly an edge of absorption, by 0.4 to 1.0 eV."}, "notes": ["Coordinates of k are in the reciprocal axes of the conventional cell."], "values": {"band_gap_eV": 1.68, "gap_type": "direct", "valence_top_at": "zone-boundary point k = (0, 0.5, 0)", "conduction_bottom_at": "zone-boundary point k = (0, 0.5, 0)", "least_direct_gap_eV": 1.68, "band_gap_with_spin_orbit_eV": 1.69}, "structure": {"cell": {"a": 28.051, "b": 6.772, "c": 6.411}, "sites": [["Li", "2a", 0, 0, 0], ["Nb", "4j", 0.1893, 0.5, 0.2832], ["Nb", "8l", 0.1057, 0.2879, 0.1561], ["Cl", "2f", 0.25, 0.5, 0.5806], ["Cl", "4i", 0.0557, 0, 0.3099], ["Cl", "4i", 0.1534, 0, 0.0119], ["Cl", "4j", 0.0505, 0.5, 0.3373], ["Cl", "4j", 0.1547, 0.5, 0.9345], ["Cl", "4k", 0.25, 0.2619, 0.1356], ["Cl", "8l", 0.0552, 0.2539, 0.8573], ["Cl", "8l", 0.1507, 0.2456, 0.4795]], "relaxed_in": "r²SCAN+rVV10", "starting_structure": "a measured one from the Crystallography Open Database"}, "ground_state": {"method": "r²SCAN+rVV10", "program": "dft", "energy_above_hull_meV_per_atom": 0, "band_gap_eV": 0.95, "magnetic_order": "none"}, "notes_on_the_results": {"notes": ["The gap with spin–orbit coupling is HSE06's, plus the 0.01 eV that the coupling adds to the gap in r²SCAN on this structure."]}, "run_times": {"this_property": ["HSE06 single point with band energies (52 atoms, 9 k-points, bands at 7 k-points): 62 s on 32 vCPUs (AMD EPYC).", "r²SCAN single point, 2 runs (52 atoms): 12 s (12 k-points) and 36 s (32 k-points) on 16 vCPUs (AMD EPYC).", "r²SCAN single point with band energies, 3 runs (52 atoms, 24 k-points): from 37 s (bands at 21 k-points) to 43 s (bands at 62 k-points) on 16 vCPUs (AMD EPYC), summing to 2.0 min.", "r²SCAN+SOC single point with band energies (52 atoms, 18 k-points, with a search for the band edges over many further k-points): 48 s on 16 vCPUs (AMD EPYC).", "Together these used 90 vCPU-minutes.", "Of these, the runs added for a study of the band edges with spin–orbit coupling (methods run: r²SCAN, r²SCAN+SOC) used 57 vCPU-minutes.", "A calculation may also rest on runs that weren't added for it."]}}